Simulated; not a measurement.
{"formula": "Mg2Ge0.743Si0.257", "space_group": "Fm-3m", "property": "random alloy", "of": {"alloy": "Mg2Ge1-xSix", "x": 0.257}, "method": {"name": "r²SCAN on a special quasirandom cell of 105 atoms, at 0 K and without the entropy of mixing; the gap is HSE06's without spin–orbit coupling, self-consistent on one k-point, plus what a dense mesh adds in the end members, and with degenerate band edges averaged", "program": "The DFT code, and icet 4.0 for the arrangement", "known_error": "In our tests on 27 semiconductors to which it gave under 1 eV, HSE06 missed the measured gap by 0.2 eV on average; in 15 alloys, mostly of tetrahedral semiconductors, its bowing was 0.2 eV off on average."}, "notes": ["The distances are means over each shared site's 8 nearest atoms.", "The formation energy is relative to hcp Mg, diamond Si and diamond Ge.", "Our list of phases has no other structure of this formula, so none was compared."], "values": {"band_gap_eV": 0.52, "band_gap_with_spin_orbit_eV": 0.47, "gap_type": "indirect", "valence_top_at": "Γ", "conduction_bottom_at": "X", "least_direct_gap_at_the_points_calculated_eV": 1.94, "bowing_at_this_x_eV": 0.02, "end_members_gaps_in_this_structure_eV": {"Mg2Ge": 0.51, "Mg2Si": 0.56}, "mixing_energy_meV_per_atom": 0.0, "interaction_parameter_eV_per_shared_site": 0.0, "formation_energy_eV_per_atom": -0.313, "density_g_per_cm3": 2.84, "volume_Å3_per_atom": 21.43, "volume_above_vegards_law_percent": 0.0, "mean_nearest_neighbour_distances_Å": {"Mg–Ge": 2.76, "Mg–Si": 2.75}}, "structure": {"cell": {"a": 6.359}, "sites": [["Mg", "8c", 0.25, 0.25, 0.25], [{"Ge": 0.743, "Si": 0.257}, "4a", 0, 0, 0]], "relaxed_in": "r²SCAN", "starting_structure": "one between the relaxed Mg2Ge and Mg2Si, both begun in the structure of Mg2Ge, which is a measured one from the Crystallography Open Database"}, "ground_state": {"method": "r²SCAN", "program": "dft", "energy_above_hull_meV_per_atom": 0}, "notes_on_the_results": {"notes": ["The gap with spin–orbit coupling is HSE06's, less the 0.05 eV that the coupling takes from r²SCAN's gap in this cell.", "The structure is the supercell's average, in Mg2Ge's symmetry, and the atoms lie up to 0.01 Å from its sites. A learned potential took the relaxation's first steps, and DFT finished it."]}, "run_times": {"this_property": ["The learned potential PET-MAD, first guess at the structure, which DFT may not use, 2 runs (3 atoms): 13 to 15 s each on 4 vCPUs (AMD EPYC).", "r²SCAN single point, 6 runs (3 atoms): from 5 s (5×5×5 k-mesh, spin-polarised) to 7 s (280 k-points) on 4 vCPUs (AMD EPYC), summing to 33 s.", "r²SCAN relaxation, 2 runs (3 atoms, 7×7×7 k-mesh): 5 s (2 steps) and 5 s (4 steps) on 4 vCPUs (AMD EPYC).", "r²SCAN relaxation (105 atoms, 2×2×2 k-mesh, 3 steps): 85 s on 16 vCPUs (AMD EPYC).", "r²SCAN single point with band energies, 9 runs (3 atoms): from 2 s (7×7×7 k-mesh, bands at 11 k-points) to 5 s (7×7×7 k-mesh, bands at 17 k-points) on 4 vCPUs (AMD EPYC), summing to 35 s.", "r²SCAN single point with band energies (105 atoms, 1 k-point, bands at 4 k-points): 40 s on 16 vCPUs (AMD EPYC).", "The learned potential PET-MAD, relaxations of the shaken end members, with the choice of their supercell (105 atoms): 46 s on 4 vCPUs (AMD EPYC).", "HSE06 single point with band energies, 4 runs (3 atoms, bands at 3 k-points): from 8 s (35 k-points) to 11 s (6×6×6 k-mesh) on 16 vCPUs (AMD EPYC), summing to 38 s.", "icet and the learned potential PET-MAD, search for a special quasirandom structure, and its relaxation to start DFT from (105 atoms): 30 s on 4 vCPUs (AMD EPYC).", "r²SCAN+SOC single point with band energies, 2 runs (3 atoms, 35 k-points, bands at 3 k-points): 5 to 6 s each on 4 vCPUs (AMD EPYC).", "r²SCAN+SOC single point with band energies (105 atoms, 1 k-point, bands at 2 k-points): 1.8 min on 16 vCPUs (AMD EPYC).", "HSE06 single point with unfolded bands (105 atoms, 1 k-point, bands at 2 k-points): 17 min on 32 vCPUs (AMD EPYC).", "Together these used 10 vCPU-hours.", "Its runs, timed or not, include those on its pure end members."]}}